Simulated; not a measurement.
{"formula": "Ba2TaS4", "space_group": "I4/mmm", "property": "electric field gradients and quadrupole couplings", "method": {"name": "r²SCAN+rVV10", "program": "dft", "known_error": "In our tests on 74 crystals, none a known magnet or with a U, 83 quadrupole couplings lay typically 10% from the measured ones, but small ones can be far off, and in four salts with nearly degenerate d orbitals Fe's Mössbauer splittings were mostly 1.6 to 3 times too large."}, "notes": ["The gradients are for atoms at rest. Vzz is the tensor's principal value of largest size. A coupling is the size of eQVzz/h, for the isotope's tabulated quadrupole moment Q (Stone, IAEA, INDC(NDS)-0833, 2021). A site's number counts its element's sites in the structure's order.", "Spin–orbit coupling is left out, which can move the gradients at and beside Ta. In our tests it moved some heavy elements' by next to nothing, and Bi's in Bi₂Se₃ by over half.", "The gradients are those of the magnetic state, whose order, uneven filling of the orbitals or slight distortion can give a site a gradient or an asymmetry that the structure's symmetry forbids. Where it makes a site's atoms differ, the largest is given. An NQR line leaves out the hyperfine field of that order, which would split it."], "caution": "Some of these results are doubtful; see the notes after them.", "values": {"sites": {"Ba": {"Vzz_1e21_V_per_m2": -2.63, "asymmetry": 0.0, "isotope": "137Ba", "quadrupole_coupling_size_MHz": 15.0, "highest_NQR_line_MHz": 7.51}, "Ta": {"Vzz_1e21_V_per_m2": 4.49, "asymmetry": 0.0, "isotope": "181Ta", "quadrupole_coupling_size_MHz": 344, "highest_NQR_line_MHz": 73.8}, "S1": {"Vzz_1e21_V_per_m2": 1.66, "asymmetry": 0.41, "Vzz_axis": "at right angles to c (towards a neighbouring Ta)", "isotope": "33S", "quadrupole_coupling_size_MHz": 2.78, "highest_NQR_line_MHz": 1.43}, "S2": {"Vzz_1e21_V_per_m2": 2.41, "asymmetry": 0.0, "Vzz_axis": "along c (towards a neighbouring Ta)", "isotope": "33S", "quadrupole_coupling_size_MHz": 4.04, "highest_NQR_line_MHz": 2.02}}}, "structure": {"cell": {"a": 4.781, "c": 15.737}, "sites": [["Ba", "4e", 0, 0, 0.357], ["Ta", "2a", 0, 0, 0], ["S", "4c", 0, 0.5, 0], ["S", "4e", 0, 0, 0.1613]], "relaxed_in": "r²SCAN+rVV10", "starting_structure": "a calculated one from the Alexandria database"}, "ground_state": {"method": "r²SCAN+rVV10", "program": "dft", "energy_above_hull_meV_per_atom": 29, "magnetic_order": "antiferromagnetic"}, "notes_on_the_results": {"notes": ["By Löwdin's projections, S1's p orbital along the axis of Vzz holds 1.49 electrons, and the two across it 1.57 each on average; S2's p orbital along the axis of Vzz holds 1.54 electrons, and the two across it 1.63 each on average. These counts move charge from anions to cations, so they compare only between sites with like neighbours, and to about 0.03 electron. In our tests an imbalance of under 0.2 electron followed the gradient poorly.", "At Ba and Ta, a coarser mesh of k-points may change the gradient by up to a quarter, or by 0.04 × 10²¹ V/m² where it is small.", "The remaining notes are on the crystal's structure and ground state.", "Only some starts reach its moments, and DFT often gives such a metal moments that the real one lacks, so this one's may not be real."]}, "run_times": {"this_property": ["r²SCAN+rVV10 single point with electric field gradients, 2 runs (14 atoms, spin-polarised): 20 s (256 k-points) and 42 s (512 k-points) on 16 vCPUs (AMD EPYC).", "r²SCAN+rVV10 single point (14 atoms, 256 k-points, spin-polarised): 37 s on 16 vCPUs (AMD EPYC).", "Together these used 26 vCPU-minutes."]}}